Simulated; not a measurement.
{"formula": "Pd3Sn", "space_group": "Pm-3m", "property": "relaxed structure and ground state", "method": {"name": "r²SCAN", "program": "VASP 6.6.1", "in_general": "The crystal is relaxed with density functional theory in VASP, a plane-wave PAW code, using r²SCAN, a meta-GGA functional, with spin. DFT starts from a learned potential's guess (PET-MAD or PET-OMat) where that lies near the starting structure, and from the starting structure too where the guess goes far. A few collinear magnetic orders are tried wherever a moment survives, and the relaxation keeps the starting symmetry unless such an order lowers it. All this is at 0 K, for perfectly ordered crystals, without zero-point energy, spin–orbit coupling, a Hubbard U or long-range dispersion forces. VASP gives the energies, forces and stresses, and our own optimiser moves the atoms and the cell, with the stress corrected for the finite cutoff.", "caveats": ["Grey tin, the reference for Sn, really lies about 0.02 eV per atom below white tin, the metal (Mehl et al., arXiv:2010.07168), and r²SCAN makes that 0.13. So a metal's formation energy can be about 0.1 eV too high for each Sn atom, as our fit to measured intermetallics also finds, with a wide scatter. That changes its energy above competing phases only as far as elemental Sn is one of those competing phases."]}, "notes": ["Grey tin, the reference for Sn, really lies about 0.02 eV per atom below white tin, the metal (Mehl et al., arXiv:2010.07168), and r²SCAN makes that 0.13. So a metal's formation energy can be about 0.1 eV too high for each Sn atom, as our fit to measured intermetallics also finds, with a wide scatter. That changes its energy above competing phases only as far as elemental Sn is one of those competing phases."], "values": {"volume_Å3_per_atom": 16.05, "density_g_per_cm3": 11.33, "formation_energy_eV_per_atom": -0.497, "cohesive_energy_eV_per_atom": 4.37, "band_gap_eV": 0.0, "magnetic_order": "none"}, "structure": {"cell": {"a": 4.004}, "sites": [["Pd", "3c", 0, 0.5, 0.5], ["Sn", "1a", 0, 0, 0]], "relaxed_in": "r²SCAN", "starting_structure": "a measured one from the Crystallography Open Database", "before_relaxation": {"space_group": "Pm-3m", "cell": {"a": 3.967}, "sites": [["Pd", "3c", 0, 0.5, 0.5], ["Sn", "1a", 0, 0, 0]]}}, "measured": ["Measured at an unlisted temperature: a = 3.967 Å (Shelton et al., The Canadian Mineralogist 19, 599, 1981; COD 9004160). The relaxed volume is 2.8% larger."], "notes_on_the_results": {"notes": ["Relaxed Pd₃Sn: space group Pm-3m, 4 atoms in the primitive cell, 16.05 Å³ per atom, 11.33 g/cm³", "Neighbours: Pd has 8 Pd at 2.83 Å and 4 Sn at 2.83 Å [cuboctahedron]. Sn has 12 Pd at 2.83 Å [cuboctahedron].", "Formation energy: −0.497 eV per atom, from fcc Pd (space group Fm-3m, ferromagnetic in r²SCAN, unlike the real metal; the moments lower it by about 10 meV per atom) and grey Sn (space group Fd-3m).", "Cohesive energy: 4.37 eV per atom, from free atoms. The elements' own are Pd 4.09, Sn 3.22. These all leave out spin–orbit coupling, which usually lowers a free atom's energy more than a bound one's, and so would probably lower the crystal's cohesive energy by up to about 0.08 eV per atom.", "Magnetism: no moments. No lower state came from starting with parallel spins.", "Band gap (r²SCAN): none, as the valence and conduction bands overlap, by at least 0.64 eV. The density of states at the Fermi level, averaged over about 0.1 eV, is 0.21 per eV per atom."]}, "run_times": {"this_calculation": ["VASP, r²SCAN single point, 3 runs (4 atoms, light settings): from 32 s (5×5×5 k-mesh, spin-polarised) to 69 s (500 k-points, spin-polarised) on 4 vCPUs (AMD EPYC), summing to 2.3 min.", "The learned potential PET-OMat, finite-difference Hessian to precondition DFT's relaxation, 2 runs (4 atoms): 6 to 7 s each on 4 vCPUs (AMD EPYC).", "VASP, r²SCAN relaxation (4 atoms, 500 k-points, 2 steps): 77 s on 4 vCPUs (AMD EPYC).", "VASP, r²SCAN relaxation (4 atoms, 13×13×13 k-mesh, 2 steps): 86 s on 16 vCPUs (Intel Xeon).", "VASP, r²SCAN single point with band energies (4 atoms, 686 k-points, bands at 342 k-points): 4.0 min on 4 vCPUs (AMD EPYC).", "Together these used 54 vCPU-minutes."]}}